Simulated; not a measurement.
{"formula": "BiSiTe3", "space_group": "R-3", "property": "effective masses", "method": {"name": "r²SCAN+rVV10 without spin–orbit coupling or phonons, as the bare bands' conductivity masses, averaged over each edge's carriers at 300 K", "program": "The DFT code and BoltzTraP2 26.3.1", "known_error": "In our tests on two lead chalcogenides, of whose gaps spin–orbit coupling takes much, masses without it were about four times the measured ones or more."}, "notes": ["A carrier's mass is the harmonic mean over directions.", "The distance to the next band is the least at one k-point, among the states within 0.1 eV of the edge.", "Coordinates of k are in the reciprocal axes of the conventional cell.", "The remaining notes are on the crystal's structure and ground state.", "The ground state's two gaps alone don't show whether spin–orbit coupling has inverted the bands.", "Without spin–orbit coupling, the gap in r²SCAN+rVV10 of a compound of Pb, Bi or Po can be far wider than the real one, as it is in PbTe and Bi₂Te₃.", "With spin–orbit coupling a gap in r²SCAN+rVV10 is usually too narrow, unless the bands are inverted, so it needn't be nearer the real one than the gap without."], "caution": "Some of these results are doubtful; see the notes after them.", "values": {"electron_mass_mₑ": 0.17, "electron_masses_by_direction_mₑ": {"in the ab plane": 0.13, "along c": 0.5}, "electron_density_of_states_mass_mₑ": 0.19, "effective_density_of_conduction_states_at_300_K_per_cm3": 2e+18, "conduction_bottom_at": "zone-boundary point k = (0, 0, 1.5)", "distance_to_the_next_conduction_band_eV": 0.52, "hole_mass_mₑ": 0.61, "hole_masses_by_direction_mₑ": {"in the ab plane": 0.87, "along c": 0.38}, "hole_density_of_states_mass_mₑ": 0.87, "effective_density_of_valence_states_at_300_K_per_cm3": 2e+19, "valence_top_at": "zone-boundary point k = (0, 0, 1.5)", "distance_to_the_next_valence_band_eV": 0.77}, "structure": {"cell": {"a": 7.302, "c": 21.841}, "sites": [["Bi", "6c", 0, 0, 0.1671], ["Si", "6c", 0, 0, 0.4471], ["Te", "18f", 0.002, 0.3272, 0.591]], "relaxed_in": "r²SCAN+rVV10", "starting_structure": "a calculated one from the Open Quantum Materials Database"}, "ground_state": {"method": "r²SCAN+rVV10", "program": "dft", "energy_above_hull_meV_per_atom": 0, "magnetic_order": "none"}, "notes_on_the_results": {"notes": ["Spin–orbit coupling, which is left out, takes much of HSE06's gap, so the real masses may be far from these, and even several times lighter.", "Spin–orbit coupling may invert these bands, which would make these masses false."]}, "run_times": {"this_property": ["r²SCAN+rVV10 single point with band energies (10 atoms, 32 k-points, bands at 35 k-points): 21 s on 4 vCPUs (AMD EPYC).", "r²SCAN+rVV10 single point with band energies, 5 runs (10 atoms, 32 k-points): from 19 s (bands at 224 k-points) to 31 s (bands at 320 k-points) on 16 vCPUs (AMD EPYC), summing to 2.0 min.", "BoltzTraP2, band interpolation and Boltzmann transport (10 atoms, 2 bands, 732 irreducible k-points): 28 s on 4 vCPUs (AMD EPYC).", "Together these used 36 vCPU-minutes."]}}